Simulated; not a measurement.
{"formula": "Mg2Pt3Ge", "space_group": "P6_3/mmc", "property": "orbital make-up of the electronic states", "method": {"name": "r²SCAN, with Löwdin's projections of the states", "program": "our DFT code", "known_error": "In our tests on 61 crystals, our DFT code and VASP agreed within 0.05 eV on a centre and 1 point on a share nine times in ten, but another choice of orbitals often changes a share by 10 to 60% of itself, and typically moves a centre by 0.1 eV, or by 0.3 for an early metal's d and 0.7 for a metal's p."}, "notes": ["Our DFT code projects the states on free atoms' orbitals, made orthogonal by Löwdin's method, and our own script averages over energy, so counts and shares are approximate.", "A shell's centre is the mean energy of the middle 80% of its filled states, over all its element's atoms, and its marks are the means around their 10% and 90% points. Its count includes its share of the bonds, so a formally empty shell has one too.", "Energies are from the Fermi level, and states are counted down to −12 eV, or −17 for Ge 4s and Ge 4p. A shell may have gaps between its marks, so its centre is a mean and needn't be a level. Weight in a distant band can pull a mark far out, and the centre too.", "Densities of states are of both spins, and are converged to about 5%, except beside narrow peaks and in dips. Those at the Fermi level are averaged over about 0.1 eV, so beside a steep edge they take in its tail.", "The rest of the states lies in shells that aren't named, such as most elements' outer s, or in no orbital, as between the atoms. Most metals' empty p shells aren't projected on, so their neighbours' counts and shares take in part of that weight.", "These states are calculated without spin–orbit coupling, which would split Pt 5d."], "structure": {"cell": {"a": 5.422, "c": 7.79}, "sites": [["Mg", "4f", "1/3", "2/3", 0.0643], ["Pt", "6h", 0.8287, 0.6574, 0.25], ["Ge", "2a", 0, 0, 0]], "relaxed_in": "r²SCAN", "starting_structure": "a calculated one from the Alexandria database"}, "values": {"filled_shells": {"Pt 5d": {"electrons_per_atom": 9.1, "centre_eV": -3.77, "lower_mark_eV": -6.0, "upper_mark_eV": -1.7}, "Ge 4s": {"electrons_per_atom": 1.6, "centre_eV": -9.3, "lower_mark_eV": -11.4, "upper_mark_eV": -1.5}, "Ge 4p": {"electrons_per_atom": 3.1, "centre_eV": -4.68, "lower_mark_eV": -7.4, "upper_mark_eV": -0.7}}, "states_at_the_fermi_level_per_eV_per_atom": 0.31, "mean_states_per_eV_per_atom_in_ranges_from_the_fermi_level": {"−1.5 to 0 eV": 0.43, "−0.3 to 0 eV": 0.37, "0 to 0.3 eV": 0.28, "0 to 1.5 eV": 0.29}, "shares_at_the_fermi_level_percent": {"Pt 5d": 34, "Ge 4p": 28, "Ge 4s": 4, "the rest": 34}, "states_at_the_fermi_level_per_eV_per_atom_of_its_element": {"Pt 5d": 0.21, "Ge 4s": 0.064, "Ge 4p": 0.52}}, "ground_state": {"method": "r²SCAN", "program": "our DFT code", "energy_above_hull_meV_per_atom": 36, "magnetic_order": "none"}, "notes_on_the_results": {"notes": ["Within 1.5 eV of the Fermi level the density of states, per eV and atom and averaged over about 0.1 eV, is highest (0.63) at −1.15 eV. Within 1.5 eV of the Fermi level it is lowest (0.22) at +0.50 eV."]}, "run_times": {"this_property": ["Our DFT code, r²SCAN single point with density of states (12 atoms, 320 k-points, 1,764-point k-mesh for the density of states): 17 s on 16 vCPUs (AMD EPYC)."]}}